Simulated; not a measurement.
{"formula": "Y3GaTe2", "space_group": "Immm", "property": "relaxed structure and formation energy", "method": {"name": "r²SCAN+rVV10", "program": "dft", "known_error": "On compounds with a large volume per atom in our tests, it missed measured formation enthalpies by 0.06 eV per atom and volumes by 1.7% on average. Its competing phases and elements may have used one too. Put on one zero, their energies agreed within 0.13 meV per atom in nine of ten, but about one magnetic run in fifty ended in another state."}, "notes": ["A learned potential took the relaxation's first steps, and DFT finished it. No distortion of lower symmetry was looked for, except any that an order of spins or orbitals brings, so the crystal may be unstable against one.", "The values with spin–orbit coupling rest on a further run, with no atom moved. All the others leave it out.", "The hull is built from a list of measured and predicted phases of these elements, in the same method. Most of those were relaxed by a learned potential and then loosely by DFT, which in a few left the potential's cell as it was.", "In our tests the cohesive energies of 22 transition metals missed by 0.4 eV per atom on average, and a compound carries its elements' errors in proportion.", "The states at the Fermi level are averaged over about 0.1 eV.", "A label such as Y1 counts that element's sites, in the structure's order.", "The formation energy is relative to hcp Y (ferromagnetic in r²SCAN+rVV10, unlike the real metal; the moments lower that metal by about 40 meV per Y atom), α-Ga and trigonal Te.", "Our list of phases has no other structure of this formula, so none was compared."], "structure": {"cell": {"a": 4.211, "b": 6.061, "c": 13.186}, "sites": [["Y", "2a", 0, 0, 0], ["Y", "4i", 0, 0, 0.3495], ["Ga", "2d", 0.5, 0, 0.5], ["Te", "4j", 0.5, 0, 0.1734]], "relaxed_in": "r²SCAN+rVV10", "before_relaxation": {"source": "a calculated one from the Alexandria database", "space_group": "Immm", "cell": {"a": 4.214, "b": 6.093, "c": 13.291}, "sites": [["Y", "2a", 0, 0, 0], ["Y", "4i", 0, 0, 0.3481], ["Ga", "2d", 0.5, 0, 0.5], ["Te", "4j", 0.5, 0, 0.173]]}}, "values": {"formation_energy_eV_per_atom": -1.337, "energy_above_hull_meV_per_atom": 19, "cohesive_energy_eV_per_atom": 4.85, "band_gap_eV": 0.0, "states_at_fermi_level_per_eV_per_atom": 0.25, "unenhanced_sommerfeld_coefficient_mJ_per_K2_per_mol_of_atoms": 0.59, "density_g_per_cm3": 5.84, "volume_Å3_per_atom": 28.04, "magnetic_order": "none", "formation_energy_with_spin_orbit_eV_per_atom": -1.331, "band_gap_with_spin_orbit_eV": 0.0, "states_at_fermi_level_with_spin_orbit_per_eV_per_atom": 0.25, "dimensions_of_bonding": 3, "is_polar": false, "nearest_neighbours_Å": {"Y–Ga": 2.89, "Y–Te": 3.05}, "neighbours": {"Y1": "2 Ga at 3.03 Å and 4 Te at 3.11 Å", "Y2": "2 Ga at 2.89 Å and 4 Te (2 at 3.05 and 2 at 3.13 Å)", "Ga": "6 Y (4 at 2.89 and 2 at 3.03 Å) [octahedron, angles 87 to 93°]", "Te": "6 Y (2 at 3.05, 2 at 3.11 and 2 at 3.13 Å) [TeY₆ octahedron, angles 84 to 95°]"}, "shortest_distances_of_other_pairs_Å": {"Y–Y": 3.97}, "lowest_mixture_of_other_formulas": [{"formula": "Y4GaTe3", "space_group": "P2/c", "share_of_atoms": 0.889, "formation_energy_eV_per_atom": -1.428, "structure_is_from": "Alexandria"}, {"formula": "YGa", "space_group": "Cmcm", "share_of_atoms": 0.111, "formation_energy_eV_per_atom": -0.773, "structure_is_from": "the Materials Project"}], "energy_above_that_mixture_meV_per_atom": 19}, "notes_on_the_results": {"notes": ["Through its 4 Te, Y1 shares edges with 4 Y, and corners with 12 Y (Y–Te–Y 86 to 180°). Through its 4 Te, Y2 shares edges with 5 Y, and corners with 10 Y (Y–Te–Y 84 to 180°). That count leaves out Ga.", "The relaxed crystal is itself among the listed phases, one from Alexandria.", "No lower state came from starting with parallel or opposed spins. The first, coarse run had moments, which died in the relaxation.", "Its electrons could fill whole bands, but these overlap the next by at least 1.08 eV."]}, "run_times": {"relaxation_and_ground_state": ["The learned potential PET-MAD, first guess at the structure, which DFT may not use (6 atoms): 12 s on 4 vCPUs (AMD EPYC).", "r²SCAN+rVV10 single point, 9 runs (6 atoms): from 8 s (192 k-points, light settings) to 18 s (192 k-points, spin-polarised, light settings) on 4 vCPUs (AMD EPYC), summing to 1.9 min.", "r²SCAN+rVV10 single point, 4 runs (12 atoms, spin-polarised, light settings): from 12 s to 14 s (both of those: 120 k-points) on 16 vCPUs (AMD EPYC), summing to 52 s.", "r²SCAN+rVV10 relaxation, 2 runs (6 atoms, 240 k-points, spin-polarised, 5 steps): 14 to 21 s each on 16 vCPUs (AMD EPYC).", "r²SCAN+rVV10 single point with band energies (6 atoms, 320 k-points, bands at 210 k-points): 12 s on 16 vCPUs (AMD EPYC).", "r²SCAN+rVV10 single point with density of states (6 atoms, 135 k-points, 1,080-point k-mesh for the density of states): 7 s on 16 vCPUs (AMD EPYC).", "r²SCAN+rVV10+SOC single point with density of states (6 atoms, 135 k-points, 1,080-point k-mesh for the density of states): 17 s on 16 vCPUs (AMD EPYC).", "Together these used 41 vCPU-minutes."]}}